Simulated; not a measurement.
{"material": "Fm-3m TiN(100) on Pnma GeSe(100)", "family": "metals on semiconductors and insulators", "design": {"substrate": "GeSe", "film": "TiN", "fit": 1}, "method": "One abrupt interface between two stoichiometric slabs in vacuum, at 0 K, with the film strained to the substrate. Indices are on the axes of each space group's standard setting. Each crystal was relaxed beforehand in r²SCAN+rVV10 in VASP. The learned potential PET-MAD ranked its faces and endings, and with D3 chose the arrangement, and but for magnetic metals and some other magnets set the film's thinning and inner displacements and each slab's far face, which DFT holds as they are. r²SCAN+rVV10 in our DFT code (PAW, 480 eV, dipole correction) relaxed up to 6 Å on each side of the interface, and the same atoms of each slab alone, for up to three pairs of endings. The values are those of the pair with the highest work of separation less the cost of its two cuts, which is the potential's less what the bare slabs gain in DFT. Band edges are those of the unstrained bulk crystals in HSE06, plus any spin–orbit shift from r²SCAN in VASP, lined up by the atoms' potentials in each slab's middle, and followed to the interface along any field there.", "check_against_measurements": {"summary": "The barriers were compared with published measurements on 249 pairs, whatever face was measured and with a pair's two barriers related by its measured gap, and were 0.45 eV off for electrons and 0.53 for holes (root mean square), with the largest misses on wide gaps. Their differences between two substrates under one metal beat predicting none, though for electrons only narrowly without the gaps of over 5 eV, but those between two metals on one substrate didn't: they were 0.44 eV off against 0.38, though 70% of those measured at 0.2 eV or more had the right sign. The works were compared with those of 62 pairs, mostly from liquid drops on ceramics or glass and then raised by 28% (the median by which the solid metals' calculated surface energies exceed their liquids' measured surface tensions), and were 0.76 J/m² too high on average, most of all on nitrides, SiC and diamond, and their differences were worse than predicting none (1.04 against 0.54 J/m²). The dipole is unchecked. Where two metals' barriers were calculated to differ by 0.65 eV or more, the measured difference was typically a third of that, so a ranking of metals is the calculation's, and may not hold in real contacts. The 25 electron barriers that were calculated at 0.6 eV or less, with 1.5 eV or more for holes, were 0.5 eV too low on average. About a fifth of the library was added after this comparison: most of its magnets, ordered alloys and semimetals, every crystal of over 24 atoms, and those with Pr, Nd or a noble gas. Eleven electron barriers with those metals, seven of them Cr's, were then 0.77 eV off, or 0.43 without Cr on BN, which was 2.2 eV too low. Three more were stopped unfinished.", "properties": {"electron barrier": {"bar": "missed, with an error in a change of substrate of 0.63 eV, against a bar of 0.40 and 1.31 for predicting no change", "least_change_taken_as_resolved": "0.65 eV"}, "hole barrier": {"bar": "missed, with an error in a change of substrate of 0.80 eV, against a bar of 0.40 and 1.71 for predicting no change", "least_change_taken_as_resolved": "0.8 eV"}}, "failed": {"a barrier's change between two metals on one substrate": "an error of 0.44 eV, against a bar of 0.40 and 0.38 for predicting no change", "work of separation": "an error in a change of 1.04 J/m², against a bar of 0.45 and 0.54 for predicting no change"}}, "known_limit": "Against measurements of liquid metals on crystals with a gap, this method's works of separation did worse than predicting no change. They are those of ideal, clean faces, and can be many times the measured ones, above all on diamond, SiC and nitrides.", "warnings": ["Nothing tests how far the two crystals would react in time, or whether this interface could be grown. Other faces, endings or oxygen contents can give very different values."], "caution": "Some of these results are doubtful; see the notes after them.", "substrate": {"formula": "GeSe", "space_group": "Pnma", "lattice_lengths_A": [10.904, 3.785, 4.571], "face": "(100)", "cells_in_the_ending": 1, "outer_planes_before_relaxing": "GeSe, GeSe at 2.6 Å", "on_the_relaxed_bare_face": "each element's outermost atom lies at a depth of 0.0 Å for Ge and 0.2 Å for Se", "hse06_gap_eV": 1.33, "r2scan_rvv10_gap_without_spin_orbit_coupling_eV": 1.04, "spin_orbit_coupling_included": true, "bare_ionisation_energy_eV": 4.97, "bare_electron_affinity_eV": 3.64}, "film": {"formula": "TiN", "space_group": "Fm-3m", "lattice_lengths_A": [4.233, 4.233, 4.233], "face": "(100)", "cells_in_the_ending": 1, "outer_planes_before_relaxing": "TiN, TiN at 2.1 Å", "on_the_relaxed_bare_face": "each element's outermost atom lies at a depth of 0.0 Å for N and 0.2 Å for Ti", "note": "The lattice lengths are the unstrained crystal's, and the bare levels the strained film's.", "bare_work_function_eV": 2.82}, "fit": "8 cells of TiN(100) on 4 of GeSe(100), with [01-1] along [011], in 69.2 Å² and 176 atoms; the film is strained by +1.6% and −4.9% in the plane and +0.9% along its normal", "values": {"electron_barrier_eV": 0.16, "hole_barrier_eV": 1.17, "work_of_separation_J_per_m2": 0.81, "shortest_distance_across_A": 2.83, "interface_dipole_eV": -0.98}, "standard_errors": {"electron_barrier_eV": 0.2, "hole_barrier_eV": 0.2, "interface_dipole_eV": 0.2}, "definitions": {"electron_barrier_eV": "The substrate's conduction edge less the Fermi level.", "hole_barrier_eV": "The Fermi level less the substrate's valence edge.", "work_of_separation_J_per_m2": "The energy to part the interface into two relaxed slabs, with the film still strained.", "shortest_distance_across_A": "The shortest distance between an atom of the substrate and one of the film.", "interface_dipole_eV": "How far joining raises the film's levels against the substrate's, from where a common vacuum level puts them.", "standard_errors": "Rough allowances for tied endings, a field in a slab, charge in r²SCAN's bands or a semimetal's gap on the k-mesh. They aren't statistical, and leave out the method's own error."}, "search": ["the learned potential PET-MAD, with D3's dispersion, relaxed 32 placings, and has a work of separation of 0.92 J/m² for this one", "GeSe ends, before relaxing and in one cell of its face, in GeSe, GeSe at 2.6 Å", "TiN ends, before relaxing and in one cell of its face, in TiN, TiN at 2.1 Å"], "other_endings": [], "bonding": "shortest distance across 2.83 Å (Ti–Ge, the film's atom first); contacts within 1.17 times their covalent radii and 0.7 Å of both atoms' shortest: Ti–Ge 5.8 per nm² at 2.83–3.07 Å, Ti–Se 4.3 per nm² at 2.90–2.99 Å", "structure": {"cell_A": [[3.785, 4.571, 0.0], [-7.571, 9.142, 0.0], [0.0, 0.0, 51.2]], "symbols": "Ge Se Se Ge Ge Se Se Ge Ge Se Se Ge Ge Se Se Ge Ge Se Se Ge Ge Se Se Ge Ge Se Se Ge Ge Se Se Ge Ge Se Se Ge Ge Se Se Ge Ge Se Se Ge Ge Se Se Ge Ge Se Se Ge Ge Se Se Ge Ge Se Se Ge Ge Se Se Ge Ge Se Se Ge Ge Se Se Ge Ge Se Se Ge Ge Se Se Ge Ti N Ti N Ti N Ti N Ti N Ti N Ti N Ti N Ti N Ti N Ti N Ti N Ti N Ti N Ti N Ti N Ti N Ti N Ti N Ti N Ti N Ti N Ti N Ti N Ti N Ti N Ti N Ti N Ti N Ti N Ti N Ti N Ti N Ti N Ti N Ti N Ti N Ti N Ti N Ti N Ti N Ti N Ti N Ti N Ti N Ti N Ti N Ti N", "substrate_atoms": 80, "positions_from_the_learned_potential_A": [[-0.95, 7.39, 6.54], [-2.84, 9.11, 6.75], [-0.95, 6.83, 9.01], [-2.84, 5.12, 9.23], [-0.95, 8.61, 12.06], [-2.84, 6.91, 12.33], [-0.95, 4.62, 14.55], [-2.84, 6.33, 14.82], [-0.95, 7.39, 17.51], [-2.84, 9.09, 17.78], [-0.95, 6.81, 20.01], [-2.84, 5.1, 20.27], [-0.95, 8.61, 22.96], [-2.84, 6.91, 23.23], [-0.95, 4.62, 25.46], [-2.84, 6.33, 25.73], [-0.94, 7.27, 28.39], [-2.9, 8.88, 28.66], [-0.99, 6.63, 31.05], [-2.87, 4.88, 31.19], [-4.74, 7.39, 6.54], [-6.63, 9.11, 6.75], [-4.73, 6.83, 9.01], [-2.84, 9.69, 9.23], [-4.73, 8.61, 12.06], [-2.84, 11.48, 12.33], [-0.95, 9.19, 14.55], [-2.84, 10.9, 14.82], [-4.73, 7.39, 17.51], [-6.62, 9.09, 17.78], [-4.73, 6.81, 20.01], [-2.84, 9.67, 20.27], [-4.73, 8.61, 22.96], [-2.84, 11.48, 23.23], [-0.95, 9.19, 25.46], [-2.84, 10.9, 25.73], [-4.8, 7.22, 28.38], [-6.53, 9.09, 28.67], [-4.85, 6.43, 31.04], [-2.99, 9.38, 31.1], [-4.74, 11.96, 6.54], [0.94, 4.54, 6.75], [-4.73, 11.4, 9.01], [-6.63, 9.69, 9.23], [2.84, 4.04, 12.06], [0.95, 2.34, 12.33], [-4.73, 9.19, 14.55], [0.95, 1.75, 14.82], [-4.73, 11.96, 17.51], [0.95, 4.52, 17.78], [-4.73, 11.38, 20.01], [-6.62, 9.67, 20.27], [2.84, 4.04, 22.96], [0.95, 2.34, 23.23], [-4.73, 9.19, 25.46], [0.95, 1.75, 25.73], [-4.65, 11.99, 28.39], [1.05, 4.6, 28.76], [-4.61, 11.36, 30.9], [-6.55, 9.68, 31.11], [-0.95, 2.82, 6.54], [-2.84, 4.54, 6.75], [-0.95, 2.26, 9.01], [0.94, 5.12, 9.23], [-0.95, 4.04, 12.06], [0.95, 6.91, 12.33], [2.84, 4.62, 14.55], [0.95, 6.33, 14.82], [-0.95, 2.82, 17.51], [-2.84, 4.52, 17.78], [-0.95, 2.23, 20.01], [0.95, 5.1, 20.27], [-0.95, 4.04, 22.96], [0.95, 6.91, 23.23], [2.84, 4.62, 25.46], [0.95, 6.33, 25.73], [-0.84, 2.87, 28.42], [-2.85, 4.44, 28.74], [-0.83, 2.28, 31.01], [1.05, 5.12, 31.19], [-1.27, 8.62, 44.45], [-1.04, 6.62, 44.66], [-1.04, 6.62, 42.43], [-1.27, 8.61, 42.45], [-1.27, 8.62, 40.34], [-1.04, 6.62, 40.31], [-1.04, 6.62, 38.16], [-1.27, 8.61, 38.22], [-1.27, 8.62, 36.07], [-1.04, 6.61, 36.05], [-1.04, 6.62, 33.99], [-1.27, 8.63, 33.91], [-3.17, 6.33, 44.45], [-2.93, 4.33, 44.66], [-2.93, 4.33, 42.43], [-3.17, 6.33, 42.45], [-3.17, 6.33, 40.34], [-2.93, 4.33, 40.31], [-2.93, 4.33, 38.16], [-3.17, 6.33, 38.22], [-3.16, 6.33, 36.07], [-2.93, 4.33, 36.05], [-2.93, 4.32, 34.02], [-3.16, 6.34, 33.91], [-5.53, 8.04, 44.45], [-1.51, 10.62, 44.66], [-1.51, 10.61, 42.43], [-5.53, 8.04, 42.45], [-5.53, 8.05, 40.34], [-1.51, 10.62, 40.31], [-1.51, 10.62, 38.16], [-5.53, 8.04, 38.22], [-5.54, 8.04, 36.09], [-1.5, 10.61, 36.05], [-1.49, 10.64, 34.01], [-5.53, 8.05, 33.94], [-3.64, 10.33, 44.45], [-3.4, 8.33, 44.66], [-3.4, 8.33, 42.43], [-3.64, 10.33, 42.45], [-3.64, 10.33, 40.34], [-3.4, 8.33, 40.31], [-3.4, 8.33, 38.16], [-3.64, 10.33, 38.22], [-3.63, 10.33, 36.08], [-3.4, 8.33, 36.05], [-3.39, 8.35, 34.02], [-3.64, 10.34, 33.92], [-0.33, 0.62, 44.45], [-3.87, 12.33, 44.66], [-3.88, 12.33, 42.43], [-0.33, 0.62, 42.45], [-0.33, 0.62, 40.34], [-3.88, 12.33, 40.31], [-3.88, 12.33, 38.16], [-0.33, 0.62, 38.22], [-0.34, 0.62, 36.08], [-3.88, 12.33, 36.06], [-3.89, 12.32, 34.04], [-0.34, 0.6, 33.92], [1.57, 2.9, 44.45], [-5.77, 10.04, 44.66], [-5.77, 10.04, 42.43], [1.57, 2.9, 42.45], [1.57, 2.9, 40.34], [-5.77, 10.04, 40.31], [-5.78, 10.04, 38.16], [1.56, 2.9, 38.22], [1.54, 2.9, 36.08], [-5.77, 10.04, 36.06], [-5.78, 10.03, 34.05], [1.55, 2.89, 33.92], [1.09, 6.9, 44.45], [1.33, 4.9, 44.66], [1.33, 4.9, 42.43], [1.09, 6.9, 42.45], [1.09, 6.9, 40.34], [1.33, 4.9, 40.31], [1.33, 4.9, 38.16], [1.09, 6.9, 38.22], [1.08, 6.9, 36.07], [1.32, 4.9, 36.06], [1.32, 4.88, 34.03], [1.09, 6.9, 33.91], [-0.8, 4.62, 44.45], [-0.56, 2.62, 44.66], [-0.57, 2.62, 42.43], [-0.8, 4.61, 42.45], [-0.8, 4.62, 40.34], [-0.56, 2.62, 40.31], [-0.56, 2.62, 38.16], [-0.8, 4.62, 38.21], [-0.81, 4.62, 36.07], [-0.57, 2.61, 36.05], [-0.58, 2.6, 34.0], [-0.81, 4.61, 33.91]], "relaxed_positions_A": [[-0.95, 7.39, 6.54], [-2.84, 9.11, 6.75], [-0.95, 6.83, 9.01], [-2.84, 5.12, 9.23], [-0.95, 8.61, 12.06], [-2.84, 6.91, 12.33], [-0.95, 4.62, 14.55], [-2.84, 6.33, 14.82], [-0.95, 7.39, 17.51], [-2.84, 9.09, 17.78], [-0.95, 6.81, 20.01], [-2.84, 5.1, 20.27], [-0.95, 8.61, 22.96], [-2.84, 6.91, 23.23], [-0.95, 4.62, 25.46], [-2.84, 6.33, 25.73], [-0.95, 7.27, 28.41], [-2.88, 8.92, 28.65], [-1.0, 6.64, 31.07], [-2.9, 4.91, 31.2], [-4.74, 7.39, 6.54], [-6.63, 9.11, 6.75], [-4.73, 6.83, 9.01], [-2.84, 9.69, 9.23], [-4.73, 8.61, 12.06], [-2.84, 11.48, 12.33], [-0.95, 9.19, 14.55], [-2.84, 10.9, 14.82], [-4.73, 7.39, 17.51], [-6.62, 9.09, 17.78], [-4.73, 6.81, 20.01], [-2.84, 9.67, 20.27], [-4.73, 8.61, 22.96], [-2.84, 11.48, 23.23], [-0.95, 9.19, 25.46], [-2.84, 10.9, 25.73], [-4.78, 7.27, 28.34], [-6.5, 9.11, 28.66], [-4.87, 6.45, 31.07], [-3.01, 9.41, 31.12], [-4.74, 11.96, 6.54], [0.94, 4.54, 6.75], [-4.73, 11.4, 9.01], [-6.63, 9.69, 9.23], [2.84, 4.04, 12.06], [0.95, 2.34, 12.33], [-4.73, 9.19, 14.55], [0.95, 1.75, 14.82], [-4.73, 11.96, 17.51], [0.95, 4.52, 17.78], [-4.73, 11.38, 20.01], [-6.62, 9.67, 20.27], [2.84, 4.04, 22.96], [0.95, 2.34, 23.23], [-4.73, 9.19, 25.46], [0.95, 1.75, 25.73], [-4.62, 12.01, 28.36], [1.05, 4.59, 28.75], [-4.6, 11.39, 30.88], [-6.51, 9.73, 31.15], [-0.95, 2.82, 6.54], [-2.84, 4.54, 6.75], [-0.95, 2.26, 9.01], [0.94, 5.12, 9.23], [-0.95, 4.04, 12.06], [0.95, 6.91, 12.33], [2.84, 4.62, 14.55], [0.95, 6.33, 14.82], [-0.95, 2.82, 17.51], [-2.84, 4.52, 17.78], [-0.95, 2.23, 20.01], [0.95, 5.1, 20.27], [-0.95, 4.04, 22.96], [0.95, 6.91, 23.23], [2.84, 4.62, 25.46], [0.95, 6.33, 25.73], [-0.84, 2.87, 28.44], [-2.86, 4.44, 28.74], [-0.83, 2.29, 31.01], [1.05, 5.15, 31.2], [-1.28, 8.61, 44.42], [-1.05, 6.61, 44.63], [-1.05, 6.61, 42.4], [-1.29, 8.61, 42.42], [-1.29, 8.61, 40.31], [-1.05, 6.61, 40.28], [-1.05, 6.61, 38.13], [-1.28, 8.61, 38.18], [-1.28, 8.62, 36.04], [-1.05, 6.62, 36.01], [-1.04, 6.62, 33.97], [-1.27, 8.62, 33.9], [-3.18, 6.33, 44.42], [-2.94, 4.33, 44.63], [-2.94, 4.33, 42.4], [-3.18, 6.33, 42.42], [-3.18, 6.33, 40.31], [-2.94, 4.33, 40.28], [-2.94, 4.33, 38.13], [-3.18, 6.33, 38.18], [-3.17, 6.33, 36.04], [-2.94, 4.33, 36.02], [-2.94, 4.32, 33.99], [-3.16, 6.34, 33.9], [-5.54, 8.04, 44.42], [-1.52, 10.61, 44.63], [-1.52, 10.61, 42.4], [-5.54, 8.04, 42.42], [-5.54, 8.04, 40.31], [-1.52, 10.61, 40.28], [-1.52, 10.62, 38.12], [-5.54, 8.04, 38.19], [-5.54, 8.04, 36.06], [-1.51, 10.62, 36.01], [-1.49, 10.64, 33.97], [-5.54, 8.05, 33.92], [-3.65, 10.33, 44.42], [-3.41, 8.33, 44.63], [-3.42, 8.33, 42.4], [-3.65, 10.33, 42.42], [-3.65, 10.33, 40.31], [-3.41, 8.33, 40.28], [-3.41, 8.33, 38.13], [-3.65, 10.33, 38.18], [-3.65, 10.33, 36.05], [-3.41, 8.33, 36.01], [-3.39, 8.35, 33.98], [-3.65, 10.34, 33.9], [-0.34, 0.61, 44.42], [-3.89, 12.33, 44.63], [-3.89, 12.33, 42.4], [-0.34, 0.61, 42.42], [-0.34, 0.61, 40.31], [-3.89, 12.33, 40.28], [-3.89, 12.33, 38.13], [-0.34, 0.61, 38.19], [-0.35, 0.61, 36.05], [-3.89, 12.33, 36.02], [-3.91, 12.31, 34.01], [-0.36, 0.6, 33.91], [1.55, 2.9, 44.42], [-5.78, 10.04, 44.63], [-5.78, 10.04, 42.4], [1.55, 2.9, 42.42], [1.55, 2.9, 40.31], [-5.78, 10.04, 40.28], [-5.78, 10.04, 38.13], [1.55, 2.9, 38.19], [1.54, 2.89, 36.06], [-5.78, 10.04, 36.02], [-5.8, 10.02, 34.01], [1.54, 2.89, 33.9], [1.08, 6.9, 44.42], [1.32, 4.9, 44.63], [1.32, 4.9, 42.4], [1.08, 6.9, 42.42], [1.08, 6.9, 40.31], [1.32, 4.9, 40.28], [1.31, 4.9, 38.13], [1.08, 6.9, 38.18], [1.08, 6.9, 36.05], [1.31, 4.9, 36.03], [1.3, 4.88, 34.0], [1.08, 6.9, 33.9], [-0.81, 4.61, 44.42], [-0.57, 2.61, 44.63], [-0.58, 2.61, 42.4], [-0.81, 4.61, 42.42], [-0.81, 4.61, 40.31], [-0.57, 2.61, 40.28], [-0.58, 2.61, 38.13], [-0.81, 4.61, 38.18], [-0.82, 4.61, 36.05], [-0.58, 2.61, 36.01], [-0.58, 2.6, 33.97], [-0.82, 4.61, 33.9]], "largest_force_eV_per_A": 0.012}, "notes_on_the_results": {"warnings": ["The Fermi level has reached r²SCAN's own conduction band, whose carriers hold it back, so the barriers are less sure. The edges are read just behind the relaxed atoms.", "The calculated cell of GeSe differs in shape from its measured one by over 5%, so the fit and the strains may not be the real crystal's."]}, "run_times": ["structure search with the learned potential PET-MAD and D3 (176 atoms): 215 s on 16 vCPUs (AMD EPYC).", "r²SCAN+rVV10 potentials and edges of a bulk crystal in our DFT code (8 atoms): 7 s on 16 vCPUs (AMD EPYC).", "HSE06 band edges of a bulk crystal in our DFT code (8 atoms): 10 s on 16 vCPUs (AMD EPYC).", "r²SCAN+rVV10 relaxation of a slab in our DFT code, 3 runs (80 to 176 atoms): 75 to 1,361 s each on 16 vCPUs (AMD EPYC, Intel Xeon).", "r²SCAN+rVV10 single point of a slab in our DFT code (176 atoms): 503 s on 60 vCPUs (AMD EPYC).", "r²SCAN+rVV10 single point of a slab in our DFT code, 2 runs (80 to 96 atoms): 96 to 156 s each on 16 vCPUs (AMD EPYC)."]}